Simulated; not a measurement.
{"material": "amorphous AlPO₄ on 4H-SiC", "family": "amorphous insulators on GaN and silicon carbide", "design": {"channel": "4H-SiC", "host": "P", "guest": "Al", "share": 0.5, "nitrogen": 0}, "what": "one periodic stack of amorphous AlPO₄ and 4H-SiC(0001), with two interfaces", "formula": "Al18C120H24O84P18Si120", "method": "Quenched from the melt with the learned potential PET-MAD, and partly relaxed in r²SCAN with the channel's inner planes held. The barriers use this stack's line-up, HSE06 edges for the channel, and dielectric-dependent PBE0 edges for the vibrating glass. The channel is two mirrored halves, whose backs are capped with hydrogen and face each other across a gap.", "check_against_measurements": {"summary": "Barriers for holes were compared with 18 photoemission values from three groups, mostly of simple oxides on GaN. A change of insulator within one group's values was 0.63 eV off, against 1.03 eV for predicting no change, but among the metal oxides alone it was hardly better than predicting no change. Barriers for electrons failed the same check (1.6 eV off, no better than no change), and oxynitrides, the interface's own dipole and the other properties are unchecked.", "properties": {"barrier for holes": {"bar": "missed, with an error in a change of 0.63 eV, where 0.5 was allowed and predicting no change gives 1.03", "least_change_taken_as_resolved": "0.65 eV"}}, "failed": {"barrier for electrons": "an error in a change of 1.63 eV, against a bar of 0.50 and 1.60 for predicting no change"}}, "known_limit": "Against 12 measured cases on GaN and SiC, ten of this method's conduction edges were within about 0.8 eV, as often high as low. MgO's was about 3 eV too low, and that of an oxide of Al and Ti 1.5 eV too high. So a change in the barrier for electrons between insulators was no better than predicting none.", "caveats": ["By our own rule, a cell is partly crystallised if its cations' strongest Bragg peak is over half a perfect crystal's. Glassy ones have 0.15 to 0.4 of it, and some lie between.", "The hybrid's gaps of these glasses can miss those of real films by about 2 eV either way. Silica's is 9.9 eV against a measured 8.9 (Afanas'ev and Stesmans, 2000), and MgO's barriers on GaN are 2.3 eV for holes and 0.1 for electrons, against a measured 1.2 and 2.8 (Supardan and colleagues, 2019)."], "against_photoemission": "This very pair wasn't compared. In the check's Al₂O₃ on 4H-SiC, the insulator's conduction edge over the channel's valence edge is 0.82 eV below one group's measured value, and the barrier for holes is 0.71 eV above one group's measured value. In the check's Al₂Hf₂O₇ on 4H-SiC, the insulator's conduction edge over the channel's valence edge is 0.24 eV below one group's measured value, and the barrier for holes is 1.01 eV above one group's measured value. This design may miss by another amount.", "quench_ps": 13.8, "partly_crystallised": false, "strongest_bragg_peak_of_the_cations": 0.18, "barriers_ev": {"electrons": 3.589, "holes": 2.338}, "r2scan_gap_at_one_k_point_ev": 0.003, "largest_force_left_ev_angstrom": 0.11, "structure_from_learned_potential": {"lattice_angstrom": [[9.228, 5.328, 0.0], [-9.228, 5.328, 0.0], [0.0, 0.0, 48.62]], "sites_fractional": [["Si", 0.0054, 0.5035, 0.5653], ["Si", 0.1676, 0.8329, 0.561], ["Si", 0.0015, 0.999, 0.5646], ["Si", 0.1616, 0.328, 0.5633], ["Si", 0.3331, 0.6671, 0.5633], ["Si", 0.3303, 0.1648, 0.5616], ["Si", 0.503, 0.4928, 0.5655], ["Si", 0.6614, 0.834, 0.5649], ["Si", 0.4929, 0.9983, 0.5645], ["Si", 0.6664, 0.3324, 0.5633], ["Si", 0.8398, 0.6724, 0.5651], ["Si", 0.8277, 0.1666, 0.5659], ["C", 0.1658, 0.6639, 0.5498], ["C", 0.3322, 0.0, 0.5493], ["C", 0.1633, 0.1658, 0.55], ["C", 0.335, 0.4962, 0.5532], ["C", 0.4989, 0.8342, 0.5505], ["C", 0.5018, 0.3327, 0.5503], ["C", 0.6658, 0.6654, 0.5533], ["C", 0.8321, 0.0003, 0.5528], ["C", 0.6631, 0.1652, 0.5516], ["C", 0.8359, 0.5008, 0.5526], ["C", 0.0005, 0.8345, 0.5497], ["C", 0.9972, 0.3334, 0.552], ["Si", 0.1659, 0.6656, 0.5115], ["Si", 0.3334, 0.9999, 0.5112], ["Si", 0.1654, 0.1661, 0.5116], ["Si", 0.3342, 0.4991, 0.5125], ["Si", 0.5001, 0.8339, 0.512], ["Si", 0.5007, 0.3338, 0.5116], ["Si", 0.6662, 0.6664, 0.5128], ["Si", 0.8329, 0.0001, 0.5128], ["Si", 0.6657, 0.1661, 0.5123], ["Si", 0.8345, 0.5004, 0.5125], ["Si", 0.9998, 0.8337, 0.5116], ["Si", 0.9991, 0.3334, 0.5124], ["C", 0.1667, 0.5, 0.499], ["C", 0.3333, 0.8333, 0.499], ["C", 0.1667, 1.0, 0.499], ["C", 0.3333, 0.3333, 0.499], ["C", 0.5, 0.6667, 0.499], ["C", 0.5, 0.1667, 0.499], ["C", 0.6667, 0.5, 0.499], ["C", 0.8333, 0.8333, 0.499], ["C", 0.6667, 1.0, 0.499], ["C", 0.8333, 0.3333, 0.499], ["C", 0.0, 0.6667, 0.499], ["C", 0.0, 0.1667, 0.499], ["Si", 0.1667, 0.5, 0.4601], ["Si", 0.3333, 0.8333, 0.4601], ["Si", 0.1667, 1.0, 0.4601], ["Si", 0.3333, 0.3333, 0.4601], ["Si", 0.5, 0.6667, 0.4601], ["Si", 0.5, 0.1667, 0.4601], ["Si", 0.6667, 0.5, 0.4601], ["Si", 0.8333, 0.8333, 0.4601], ["Si", 0.6667, 1.0, 0.4601], ["Si", 0.8333, 0.3333, 0.4601], ["Si", 0.0, 0.6667, 0.4601], ["Si", 0.0, 0.1667, 0.4601], ["C", 0.1667, 0.6667, 0.4471], ["C", 0.3333, 0.0, 0.4471], ["C", 0.1667, 0.1667, 0.4471], ["C", 0.3333, 0.5, 0.4471], ["C", 0.5, 0.8333, 0.4471], ["C", 0.5, 0.3333, 0.4471], ["C", 0.6667, 0.6667, 0.4471], ["C", 0.8333, 0.0, 0.4471], ["C", 0.6667, 0.1667, 0.4471], ["C", 0.8333, 0.5, 0.4471], ["C", 0.0, 0.8333, 0.4471], ["C", 0.0, 0.3333, 0.4471], ["Si", 0.1667, 0.6667, 0.4083], ["Si", 0.3333, 0.0, 0.4083], ["Si", 0.1667, 0.1667, 0.4083], ["Si", 0.3333, 0.5, 0.4083], ["Si", 0.5, 0.8333, 0.4083], ["Si", 0.5, 0.3333, 0.4083], ["Si", 0.6667, 0.6667, 0.4083], ["Si", 0.8333, 0.0, 0.4083], ["Si", 0.6667, 0.1667, 0.4083], ["Si", 0.8333, 0.5, 0.4083], ["Si", 0.0, 0.8333, 0.4083], ["Si", 0.0, 0.3333, 0.4083], ["C", 1.0, 0.5, 0.3955], ["C", 0.1667, 0.8333, 0.3955], ["C", 0.0, 0.0, 0.3955], ["C", 0.1667, 0.3333, 0.3955], ["C", 0.3333, 0.6667, 0.3955], ["C", 0.3333, 0.1667, 0.3955], ["C", 0.5, 0.5, 0.3955], ["C", 0.6667, 0.8333, 0.3955], ["C", 0.5, 1.0, 0.3955], ["C", 0.6667, 0.3333, 0.3955], ["C", 0.8333, 0.6667, 0.3955], ["C", 0.8333, 0.1667, 0.3955], ["Si", 1.0, 0.5, 0.3565], ["Si", 0.1667, 0.8333, 0.3565], ["Si", 0.0, 0.0, 0.3565], ["Si", 0.1667, 0.3333, 0.3565], ["Si", 0.3333, 0.6667, 0.3565], ["Si", 0.3333, 0.1667, 0.3565], ["Si", 0.5, 0.5, 0.3565], ["Si", 0.6667, 0.8333, 0.3565], ["Si", 0.5, 1.0, 0.3565], ["Si", 0.6667, 0.3333, 0.3565], ["Si", 0.8333, 0.6667, 0.3565], ["Si", 0.8333, 0.1667, 0.3565], ["C", 0.1667, 0.6667, 0.3435], ["C", 0.3333, 0.0, 0.3435], ["C", 0.1667, 0.1667, 0.3435], ["C", 0.3333, 0.5, 0.3435], ["C", 0.5, 0.8333, 0.3435], ["C", 0.5, 0.3333, 0.3435], ["C", 0.6667, 0.6667, 0.3435], ["C", 0.8333, 0.0, 0.3435], ["C", 0.6667, 0.1667, 0.3435], ["C", 0.8333, 0.5, 0.3435], ["C", 0.0, 0.8333, 0.3435], ["C", 0.0, 0.3333, 0.3435], ["H", 0.1667, 0.6667, 0.3215], ["H", 0.3333, 0.0, 0.3215], ["H", 0.1667, 0.1667, 0.3215], ["H", 0.3333, 0.5, 0.3215], ["H", 0.5, 0.8333, 0.3215], ["H", 0.5, 0.3333, 0.3215], ["H", 0.6667, 0.6667, 0.3215], ["H", 0.8333, 0.0, 0.3215], ["H", 0.6667, 0.1667, 0.3215], ["H", 0.8333, 0.5, 0.3215], ["H", 0.0, 0.8333, 0.3215], ["H", 0.0, 0.3333, 0.3215], ["Si", 0.004, 0.502, 0.0002], ["Si", 0.1739, 0.8434, 0.9986], ["Si", 0.995, 0.0011, 0.0009], ["Si", 0.1735, 0.3384, 0.0011], ["Si", 0.3339, 0.6701, 0.0034], ["Si", 0.326, 0.1657, 0.9996], ["Si", 0.4975, 0.509, 0.9995], ["Si", 0.6617, 0.8313, 0.0015], ["Si", 0.4981, 0.0073, 0.9982], ["Si", 0.6676, 0.3374, 0.9977], ["Si", 0.8408, 0.6714, 0.9997], ["Si", 0.8397, 0.1691, 0.9996], ["C", 0.1669, 0.6712, 0.0129], ["C", 0.3352, 0.006, 0.0138], ["C", 0.1619, 0.1668, 0.0141], ["C", 0.3349, 0.5045, 0.0155], ["C", 0.5003, 0.8395, 0.0137], ["C", 0.4983, 0.3379, 0.0109], ["C", 0.6707, 0.6682, 0.013], ["C", 0.828, 0.9987, 0.0135], ["C", 0.6706, 0.1712, 0.0114], ["C", 0.8358, 0.5022, 0.0124], ["C", 0.0035, 0.8378, 0.0128], ["C", 0.0035, 0.3365, 0.0133], ["Si", 0.1664, 0.6676, 0.0517], ["Si", 0.3336, 0.001, 0.0516], ["Si", 0.1658, 0.1662, 0.052], ["Si", 0.3341, 0.5002, 0.0529], ["Si", 0.5004, 0.8354, 0.052], ["Si", 0.4997, 0.3344, 0.0508], ["Si", 0.6672, 0.6662, 0.0518], ["Si", 0.832, 0.9997, 0.052], ["Si", 0.6672, 0.1674, 0.0507], ["Si", 0.8336, 0.5, 0.0513], ["Si", 0.0011, 0.8343, 0.0514], ["Si", 0.0004, 0.3338, 0.0518], ["C", 0.1667, 0.5, 0.0646], ["C", 0.3333, 0.8333, 0.0646], ["C", 0.1667, 1.0, 0.0646], ["C", 0.3333, 0.3333, 0.0646], ["C", 0.5, 0.6667, 0.0646], ["C", 0.5, 0.1667, 0.0646], ["C", 0.6667, 0.5, 0.0646], ["C", 0.8333, 0.8333, 0.0646], ["C", 0.6667, 1.0, 0.0646], ["C", 0.8333, 0.3333, 0.0646], ["C", 0.0, 0.6667, 0.0646], ["C", 0.0, 0.1667, 0.0646], ["Si", 0.1667, 0.5, 0.1036], ["Si", 0.3333, 0.8333, 0.1036], ["Si", 0.1667, 1.0, 0.1036], ["Si", 0.3333, 0.3333, 0.1036], ["Si", 0.5, 0.6667, 0.1036], ["Si", 0.5, 0.1667, 0.1036], ["Si", 0.6667, 0.5, 0.1036], ["Si", 0.8333, 0.8333, 0.1036], ["Si", 0.6667, 1.0, 0.1036], ["Si", 0.8333, 0.3333, 0.1036], ["Si", 0.0, 0.6667, 0.1036], ["Si", 0.0, 0.1667, 0.1036], ["C", 0.1667, 0.6667, 0.1165], ["C", 0.3333, 0.0, 0.1165], ["C", 0.1667, 0.1667, 0.1165], ["C", 0.3333, 0.5, 0.1165], ["C", 0.5, 0.8333, 0.1165], ["C", 0.5, 0.3333, 0.1165], ["C", 0.6667, 0.6667, 0.1165], ["C", 0.8333, 0.0, 0.1165], ["C", 0.6667, 0.1667, 0.1165], ["C", 0.8333, 0.5, 0.1165], ["C", 0.0, 0.8333, 0.1165], ["C", 0.0, 0.3333, 0.1165], ["Si", 0.1667, 0.6667, 0.1554], ["Si", 0.3333, 0.0, 0.1554], ["Si", 0.1667, 0.1667, 0.1554], ["Si", 0.3333, 0.5, 0.1554], ["Si", 0.5, 0.8333, 0.1554], ["Si", 0.5, 0.3333, 0.1554], ["Si", 0.6667, 0.6667, 0.1554], ["Si", 0.8333, 0.0, 0.1554], ["Si", 0.6667, 0.1667, 0.1554], ["Si", 0.8333, 0.5, 0.1554], ["Si", 0.0, 0.8333, 0.1554], ["Si", 0.0, 0.3333, 0.1554], ["C", 1.0, 0.5, 0.1682], ["C", 0.1667, 0.8333, 0.1682], ["C", 0.0, 0.0, 0.1682], ["C", 0.1667, 0.3333, 0.1682], ["C", 0.3333, 0.6667, 0.1682], ["C", 0.3333, 0.1667, 0.1682], ["C", 0.5, 0.5, 0.1682], ["C", 0.6667, 0.8333, 0.1682], ["C", 0.5, 1.0, 0.1682], ["C", 0.6667, 0.3333, 0.1682], ["C", 0.8333, 0.6667, 0.1682], ["C", 0.8333, 0.1667, 0.1682], ["Si", 1.0, 0.5, 0.2071], ["Si", 0.1667, 0.8333, 0.2071], ["Si", 0.0, 0.0, 0.2071], ["Si", 0.1667, 0.3333, 0.2071], ["Si", 0.3333, 0.6667, 0.2071], ["Si", 0.3333, 0.1667, 0.2071], ["Si", 0.5, 0.5, 0.2071], ["Si", 0.6667, 0.8333, 0.2071], ["Si", 0.5, 1.0, 0.2071], ["Si", 0.6667, 0.3333, 0.2071], ["Si", 0.8333, 0.6667, 0.2071], ["Si", 0.8333, 0.1667, 0.2071], ["C", 0.1667, 0.6667, 0.2201], ["C", 0.3333, 0.0, 0.2201], ["C", 0.1667, 0.1667, 0.2201], ["C", 0.3333, 0.5, 0.2201], ["C", 0.5, 0.8333, 0.2201], ["C", 0.5, 0.3333, 0.2201], ["C", 0.6667, 0.6667, 0.2201], ["C", 0.8333, 0.0, 0.2201], ["C", 0.6667, 0.1667, 0.2201], ["C", 0.8333, 0.5, 0.2201], ["C", 0.0, 0.8333, 0.2201], ["C", 0.0, 0.3333, 0.2201], ["H", 0.1667, 0.6667, 0.2421], ["H", 0.3333, 0.0, 0.2421], ["H", 0.1667, 0.1667, 0.2421], ["H", 0.3333, 0.5, 0.2421], ["H", 0.5, 0.8333, 0.2421], ["H", 0.5, 0.3333, 0.2421], ["H", 0.6667, 0.6667, 0.2421], ["H", 0.8333, 0.0, 0.2421], ["H", 0.6667, 0.1667, 0.2421], ["H", 0.8333, 0.5, 0.2421], ["H", 0.0, 0.8333, 0.2421], ["H", 0.0, 0.3333, 0.2421], ["O", 0.0525, 0.1677, 0.9311], ["Al", 0.2266, 0.2384, 0.9452], ["O", 0.8039, 0.4557, 0.7008], ["O", 0.1807, 0.7072, 0.6373], ["O", 0.332, 0.1783, 0.5939], ["O", 0.4607, 0.6534, 0.783], ["O", 0.6746, 0.1212, 0.833], ["O", 0.6261, 0.7876, 0.9682], ["O", 0.5665, 0.2714, 0.9082], ["O", 0.9657, 0.9464, 0.7812], ["O", 0.4149, 0.708, 0.8313], ["O", 0.3587, 0.635, 0.8782], ["P", 0.4047, 0.2181, 0.9039], ["P", 0.8849, 0.6915, 0.9338], ["O", 0.1126, 0.8243, 0.7899], ["O", 0.9345, 0.077, 0.7061], ["O", 0.7782, 0.9805, 0.9306], ["O", 0.8743, 0.3833, 0.9252], ["Al", 0.5407, 0.1753, 0.6692], ["Al", 0.7045, 0.3761, 0.9299], ["O", 0.2049, 0.2716, 0.711], ["Al", 0.0507, 0.825, 0.7273], ["O", 0.6635, 0.3395, 0.5985], ["P", 0.7097, 0.0764, 0.8069], ["O", 0.4843, 0.0135, 0.9659], ["O", 0.111, 0.0576, 0.6776], ["Al", 0.2882, 0.9072, 0.7718], ["P", 0.2644, 0.157, 0.7989], ["Al", 0.869, 0.3708, 0.6792], ["O", 0.9502, 0.7919, 0.6461], ["O", 0.6454, 0.8362, 0.5987], ["O", 0.9615, 0.2081, 0.7499], ["Al", 0.1079, 0.9018, 0.666], ["O", 0.6611, 0.1224, 0.7808], ["O", 0.3244, 0.6747, 0.5959], ["O", 0.5434, 0.3, 0.6931], ["O", 0.6944, 0.4972, 0.6401], ["O", 0.0206, 0.4984, 0.967], ["O", 0.1378, 0.8264, 0.6948], ["P", 0.728, 0.6898, 0.718], ["O", 0.9351, 0.8358, 0.9235], ["O", 0.1372, 0.3098, 0.5974], ["O", 0.9881, 0.23, 0.6424], ["O", 0.2628, 0.4278, 0.8448], ["Al", 0.334, 0.824, 0.6141], ["O", 0.7249, 0.2221, 0.6593], ["O", 0.15, 0.5204, 0.9224], ["O", 0.3286, 0.0913, 0.7798], ["O", 0.1847, 0.4782, 0.6361], ["O", 0.8685, 0.7234, 0.7337], ["Al", 0.3865, 0.3548, 0.8473], ["Al", 0.9917, 0.1233, 0.779], ["O", 0.8787, 0.1715, 0.9671], ["Al", 0.3314, 0.6615, 0.9115], ["O", 0.2114, 0.9759, 0.6364], ["O", 0.7495, 0.5571, 0.9237], ["Al", 0.3357, 0.9446, 0.941], ["P", 0.3881, 0.5823, 0.851], ["O", 0.6268, 0.5155, 0.7243], ["O", 0.8663, 0.6931, 0.5978], ["O", 0.0176, 0.9933, 0.5978], ["P", 0.0861, 0.5498, 0.6305], ["P", 0.1066, 0.1179, 0.7059], ["O", 0.3836, 0.2681, 0.8175], ["Al", 0.3218, 0.9176, 0.7126], ["O", 0.8565, 0.677, 0.9667], ["P", 0.896, 0.1827, 0.7214], ["O", 0.5184, 0.4655, 0.6014], ["Al", 0.8019, 0.1511, 0.6337], ["Al", 0.029, 0.8465, 0.6124], ["O", 0.6721, 0.3473, 0.9653], ["P", 0.6547, 0.3924, 0.7149], ["P", 0.0223, 0.8822, 0.8036], ["O", 0.8706, 0.1218, 0.8033], ["O", 0.2984, 0.156, 0.9673], ["O", 0.8138, 0.1762, 0.5987], ["O", 0.3781, 0.8417, 0.7932], ["O", 0.3743, 0.2349, 0.8741], ["O", 0.2431, 0.279, 0.6404], ["O", 0.0142, 0.6534, 0.9301], ["O", 0.1945, 0.8131, 0.7413], ["O", 0.4689, 0.9865, 0.5975], ["O", 0.1907, 0.8552, 0.9663], ["P", 0.91, 0.0705, 0.9457], ["O", 0.6445, 0.3062, 0.7403], ["O", 0.7669, 0.6926, 0.6874], ["P", 0.6121, 0.8335, 0.6303], ["O", 0.3539, 0.6592, 0.9703], ["O", 0.6281, 0.8988, 0.8057], ["O", 0.1699, 0.8275, 0.5946], ["O", 0.9657, 0.4837, 0.6516], ["O", 0.3492, 0.8169, 0.9229], ["O", 0.1518, 0.0338, 0.8188], ["P", 0.4688, 0.771, 0.7994], ["P", 0.4854, 0.6414, 0.9597], ["O", 0.3629, 0.3156, 0.921], ["O", 0.4181, 0.0127, 0.6831], ["O", 0.3214, 0.0648, 0.9163], ["O", 0.9648, 0.9937, 0.9681], ["O", 0.0188, 0.5083, 0.6011], ["O", 0.9176, 0.7915, 0.8247], ["O", 0.7319, 0.1137, 0.723], ["O", 0.6529, 0.7664, 0.7261], ["O", 0.4863, 0.2564, 0.6378], ["O", 0.9554, 0.3199, 0.7035], ["Al", 0.7643, 0.6787, 0.6523], ["O", 0.7346, 0.9726, 0.6428], ["P", 0.0166, 0.5092, 0.9346], ["P", 0.591, 0.395, 0.6188], ["P", 0.1347, 0.3154, 0.6288], ["O", 0.5117, 0.5462, 0.854], ["O", 0.4601, 0.6172, 0.9296], ["O", 0.47, 0.8245, 0.6375], ["O", 0.6242, 0.7081, 0.642], ["Al", 0.6152, 0.1297, 0.7472], ["O", 0.1809, 0.223, 0.7854], ["Al", 0.2932, 0.1551, 0.6276], ["O", 0.4391, 0.996, 0.7413], ["O", 0.2122, 0.3551, 0.9692], ["O", 0.1065, 0.0131, 0.728]]}, "structure_after_r2scan": {"lattice_angstrom": [[9.228, 5.328, 0.0], [-9.228, 5.328, 0.0], [0.0, 0.0, 48.62]], "sites_fractional": [["Si", 0.0054, 0.5018, 0.5649], ["Si", 0.1677, 0.8317, 0.561], ["Si", 0.0017, 0.9972, 0.5642], ["Si", 0.1624, 0.3267, 0.563], ["Si", 0.3332, 0.6657, 0.5628], ["Si", 0.3304, 0.1631, 0.5615], ["Si", 0.5034, 0.4912, 0.5652], ["Si", 0.6618, 0.8317, 0.5644], ["Si", 0.4932, 0.9962, 0.5642], ["Si", 0.6667, 0.331, 0.5629], ["Si", 0.8408, 0.6713, 0.5648], ["Si", 0.8283, 0.1646, 0.5653], ["C", 0.1657, 0.6629, 0.5496], ["C", 0.3322, 0.9988, 0.5491], ["C", 0.1639, 0.1647, 0.5498], ["C", 0.3351, 0.4949, 0.5529], ["C", 0.4996, 0.8325, 0.5501], ["C", 0.5016, 0.3309, 0.5501], ["C", 0.6663, 0.6639, 0.553], ["C", 0.8321, 0.9984, 0.5524], ["C", 0.6634, 0.1638, 0.5514], ["C", 0.8359, 0.4994, 0.5524], ["C", 0.001, 0.8331, 0.5494], ["C", 0.998, 0.3322, 0.5518], ["Si", 0.1658, 0.6655, 0.5114], ["Si", 0.3333, 0.9998, 0.5112], ["Si", 0.1655, 0.1658, 0.5116], ["Si", 0.3344, 0.4989, 0.5125], ["Si", 0.5001, 0.8338, 0.5119], ["Si", 0.5006, 0.3333, 0.5116], ["Si", 0.6663, 0.666, 0.5128], ["Si", 0.833, 0.9998, 0.5127], ["Si", 0.6656, 0.1657, 0.5123], ["Si", 0.8346, 0.5003, 0.5125], ["Si", 0.0001, 0.8335, 0.5115], ["Si", 0.9992, 0.3333, 0.5123], ["C", 0.1667, 0.5, 0.499], ["C", 0.3333, 0.8333, 0.499], ["C", 0.1667, 1.0, 0.499], ["C", 0.3333, 0.3333, 0.499], ["C", 0.5, 0.6667, 0.499], ["C", 0.5, 0.1667, 0.499], ["C", 0.6667, 0.5, 0.499], ["C", 0.8333, 0.8333, 0.499], ["C", 0.6667, 1.0, 0.499], ["C", 0.8333, 0.3333, 0.499], ["C", 0.0, 0.6667, 0.499], ["C", 0.0, 0.1667, 0.499], ["Si", 0.1667, 0.5, 0.4601], ["Si", 0.3333, 0.8333, 0.4601], ["Si", 0.1667, 1.0, 0.4601], ["Si", 0.3333, 0.3333, 0.4601], ["Si", 0.5, 0.6667, 0.4601], ["Si", 0.5, 0.1667, 0.4601], ["Si", 0.6667, 0.5, 0.4601], ["Si", 0.8333, 0.8333, 0.4601], ["Si", 0.6667, 1.0, 0.4601], ["Si", 0.8333, 0.3333, 0.4601], ["Si", 0.0, 0.6667, 0.4601], ["Si", 0.0, 0.1667, 0.4601], ["C", 0.1667, 0.6667, 0.4471], ["C", 0.3333, 0.0, 0.4471], ["C", 0.1667, 0.1667, 0.4471], ["C", 0.3333, 0.5, 0.4471], ["C", 0.5, 0.8333, 0.4471], ["C", 0.5, 0.3333, 0.4471], ["C", 0.6667, 0.6667, 0.4471], ["C", 0.8333, 0.0, 0.4471], ["C", 0.6667, 0.1667, 0.4471], ["C", 0.8333, 0.5, 0.4471], ["C", 0.0, 0.8333, 0.4471], ["C", 0.0, 0.3333, 0.4471], ["Si", 0.1667, 0.6667, 0.4083], ["Si", 0.3333, 0.0, 0.4083], ["Si", 0.1667, 0.1667, 0.4083], ["Si", 0.3333, 0.5, 0.4083], ["Si", 0.5, 0.8333, 0.4083], ["Si", 0.5, 0.3333, 0.4083], ["Si", 0.6667, 0.6667, 0.4083], ["Si", 0.8333, 0.0, 0.4083], ["Si", 0.6667, 0.1667, 0.4083], ["Si", 0.8333, 0.5, 0.4083], ["Si", 0.0, 0.8333, 0.4083], ["Si", 0.0, 0.3333, 0.4083], ["C", 1.0, 0.5, 0.3955], ["C", 0.1667, 0.8333, 0.3955], ["C", 0.0, 0.0, 0.3955], ["C", 0.1667, 0.3333, 0.3955], ["C", 0.3333, 0.6667, 0.3955], ["C", 0.3333, 0.1667, 0.3955], ["C", 0.5, 0.5, 0.3955], ["C", 0.6667, 0.8333, 0.3955], ["C", 0.5, 1.0, 0.3955], ["C", 0.6667, 0.3333, 0.3955], ["C", 0.8333, 0.6667, 0.3955], ["C", 0.8333, 0.1667, 0.3955], ["Si", 1.0, 0.5, 0.3565], ["Si", 0.1667, 0.8333, 0.3565], ["Si", 0.0, 0.0, 0.3565], ["Si", 0.1667, 0.3333, 0.3565], ["Si", 0.3333, 0.6667, 0.3565], ["Si", 0.3333, 0.1667, 0.3565], ["Si", 0.5, 0.5, 0.3565], ["Si", 0.6667, 0.8333, 0.3565], ["Si", 0.5, 1.0, 0.3565], ["Si", 0.6667, 0.3333, 0.3565], ["Si", 0.8333, 0.6667, 0.3565], ["Si", 0.8333, 0.1667, 0.3565], ["C", 0.1667, 0.6667, 0.3435], ["C", 0.3333, 0.0, 0.3435], ["C", 0.1667, 0.1667, 0.3435], ["C", 0.3333, 0.5, 0.3435], ["C", 0.5, 0.8333, 0.3435], ["C", 0.5, 0.3333, 0.3435], ["C", 0.6667, 0.6667, 0.3435], ["C", 0.8333, 0.0, 0.3435], ["C", 0.6667, 0.1667, 0.3435], ["C", 0.8333, 0.5, 0.3435], ["C", 0.0, 0.8333, 0.3435], ["C", 0.0, 0.3333, 0.3435], ["H", 0.1667, 0.6667, 0.3215], ["H", 0.3333, 0.0, 0.3215], ["H", 0.1667, 0.1667, 0.3215], ["H", 0.3333, 0.5, 0.3215], ["H", 0.5, 0.8333, 0.3215], ["H", 0.5, 0.3333, 0.3215], ["H", 0.6667, 0.6667, 0.3215], ["H", 0.8333, 0.0, 0.3215], ["H", 0.6667, 0.1667, 0.3215], ["H", 0.8333, 0.5, 0.3215], ["H", 0.0, 0.8333, 0.3215], ["H", 0.0, 0.3333, 0.3215], ["Si", 0.0032, 0.5011, 0.9998], ["Si", 0.173, 0.8406, 0.9981], ["Si", 0.9955, 0.9999, 0.0006], ["Si", 0.174, 0.3385, 0.0006], ["Si", 0.3331, 0.669, 0.0029], ["Si", 0.3268, 0.1651, 0.9992], ["Si", 0.4979, 0.5071, 0.0001], ["Si", 0.6614, 0.83, 0.001], ["Si", 0.4981, 0.0046, 0.9979], ["Si", 0.6668, 0.3356, 0.9974], ["Si", 0.8393, 0.67, 0.9992], ["Si", 0.8387, 0.1675, 0.9991], ["C", 0.1658, 0.6691, 0.0125], ["C", 0.3342, 0.004, 0.0133], ["C", 0.1619, 0.166, 0.0136], ["C", 0.3343, 0.5036, 0.0152], ["C", 0.4996, 0.8379, 0.0135], ["C", 0.498, 0.3355, 0.0108], ["C", 0.6705, 0.6675, 0.0129], ["C", 0.828, 0.9977, 0.0131], ["C", 0.6696, 0.1692, 0.0109], ["C", 0.8348, 0.5009, 0.0117], ["C", 0.0026, 0.8361, 0.0121], ["C", 0.0026, 0.335, 0.0125], ["Si", 0.1665, 0.6675, 0.0516], ["Si", 0.3337, 0.0009, 0.0514], ["Si", 0.166, 0.1663, 0.0518], ["Si", 0.3339, 0.5003, 0.0527], ["Si", 0.5004, 0.8353, 0.0519], ["Si", 0.4998, 0.3342, 0.0508], ["Si", 0.6676, 0.6664, 0.0517], ["Si", 0.832, 0.9995, 0.0518], ["Si", 0.6674, 0.1672, 0.0506], ["Si", 0.8337, 0.5001, 0.051], ["Si", 0.0013, 0.8342, 0.0512], ["Si", 0.0006, 0.3337, 0.0514], ["C", 0.1667, 0.5, 0.0646], ["C", 0.3333, 0.8333, 0.0646], ["C", 0.1667, 1.0, 0.0646], ["C", 0.3333, 0.3333, 0.0646], ["C", 0.5, 0.6667, 0.0646], ["C", 0.5, 0.1667, 0.0646], ["C", 0.6667, 0.5, 0.0646], ["C", 0.8333, 0.8333, 0.0646], ["C", 0.6667, 1.0, 0.0646], ["C", 0.8333, 0.3333, 0.0646], ["C", 0.0, 0.6667, 0.0646], ["C", 0.0, 0.1667, 0.0646], ["Si", 0.1667, 0.5, 0.1036], ["Si", 0.3333, 0.8333, 0.1036], ["Si", 0.1667, 1.0, 0.1036], ["Si", 0.3333, 0.3333, 0.1036], ["Si", 0.5, 0.6667, 0.1036], ["Si", 0.5, 0.1667, 0.1036], ["Si", 0.6667, 0.5, 0.1036], ["Si", 0.8333, 0.8333, 0.1036], ["Si", 0.6667, 1.0, 0.1036], ["Si", 0.8333, 0.3333, 0.1036], ["Si", 0.0, 0.6667, 0.1036], ["Si", 0.0, 0.1667, 0.1036], ["C", 0.1667, 0.6667, 0.1165], ["C", 0.3333, 0.0, 0.1165], ["C", 0.1667, 0.1667, 0.1165], ["C", 0.3333, 0.5, 0.1165], ["C", 0.5, 0.8333, 0.1165], ["C", 0.5, 0.3333, 0.1165], ["C", 0.6667, 0.6667, 0.1165], ["C", 0.8333, 0.0, 0.1165], ["C", 0.6667, 0.1667, 0.1165], ["C", 0.8333, 0.5, 0.1165], ["C", 0.0, 0.8333, 0.1165], ["C", 0.0, 0.3333, 0.1165], ["Si", 0.1667, 0.6667, 0.1554], ["Si", 0.3333, 0.0, 0.1554], ["Si", 0.1667, 0.1667, 0.1554], ["Si", 0.3333, 0.5, 0.1554], ["Si", 0.5, 0.8333, 0.1554], ["Si", 0.5, 0.3333, 0.1554], ["Si", 0.6667, 0.6667, 0.1554], ["Si", 0.8333, 0.0, 0.1554], ["Si", 0.6667, 0.1667, 0.1554], ["Si", 0.8333, 0.5, 0.1554], ["Si", 0.0, 0.8333, 0.1554], ["Si", 0.0, 0.3333, 0.1554], ["C", 1.0, 0.5, 0.1682], ["C", 0.1667, 0.8333, 0.1682], ["C", 0.0, 0.0, 0.1682], ["C", 0.1667, 0.3333, 0.1682], ["C", 0.3333, 0.6667, 0.1682], ["C", 0.3333, 0.1667, 0.1682], ["C", 0.5, 0.5, 0.1682], ["C", 0.6667, 0.8333, 0.1682], ["C", 0.5, 1.0, 0.1682], ["C", 0.6667, 0.3333, 0.1682], ["C", 0.8333, 0.6667, 0.1682], ["C", 0.8333, 0.1667, 0.1682], ["Si", 1.0, 0.5, 0.2071], ["Si", 0.1667, 0.8333, 0.2071], ["Si", 0.0, 0.0, 0.2071], ["Si", 0.1667, 0.3333, 0.2071], ["Si", 0.3333, 0.6667, 0.2071], ["Si", 0.3333, 0.1667, 0.2071], ["Si", 0.5, 0.5, 0.2071], ["Si", 0.6667, 0.8333, 0.2071], ["Si", 0.5, 1.0, 0.2071], ["Si", 0.6667, 0.3333, 0.2071], ["Si", 0.8333, 0.6667, 0.2071], ["Si", 0.8333, 0.1667, 0.2071], ["C", 0.1667, 0.6667, 0.2201], ["C", 0.3333, 0.0, 0.2201], ["C", 0.1667, 0.1667, 0.2201], ["C", 0.3333, 0.5, 0.2201], ["C", 0.5, 0.8333, 0.2201], ["C", 0.5, 0.3333, 0.2201], ["C", 0.6667, 0.6667, 0.2201], ["C", 0.8333, 0.0, 0.2201], ["C", 0.6667, 0.1667, 0.2201], ["C", 0.8333, 0.5, 0.2201], ["C", 0.0, 0.8333, 0.2201], ["C", 0.0, 0.3333, 0.2201], ["H", 0.1667, 0.6667, 0.2421], ["H", 0.3333, 0.0, 0.2421], ["H", 0.1667, 0.1667, 0.2421], ["H", 0.3333, 0.5, 0.2421], ["H", 0.5, 0.8333, 0.2421], ["H", 0.5, 0.3333, 0.2421], ["H", 0.6667, 0.6667, 0.2421], ["H", 0.8333, 0.0, 0.2421], ["H", 0.6667, 0.1667, 0.2421], ["H", 0.8333, 0.5, 0.2421], ["H", 0.0, 0.8333, 0.2421], ["H", 0.0, 0.3333, 0.2421], ["O", 0.0535, 0.1663, 0.9302], ["Al", 0.2268, 0.2371, 0.9454], ["O", 0.8065, 0.4467, 0.6992], ["O", 0.1809, 0.7035, 0.6368], ["O", 0.3317, 0.1741, 0.5939], ["O", 0.4845, 0.6761, 0.7808], ["O", 0.6689, 0.135, 0.8309], ["O", 0.6249, 0.7869, 0.9674], ["O", 0.565, 0.2621, 0.9077], ["O", 0.9306, 0.9276, 0.7791], ["O", 0.3814, 0.6704, 0.8283], ["O", 0.3584, 0.6258, 0.8773], ["P", 0.4026, 0.2066, 0.9044], ["P", 0.8774, 0.6851, 0.9332], ["O", 0.0934, 0.8252, 0.7723], ["O", 0.9373, 0.0604, 0.7096], ["O", 0.7836, 0.9782, 0.9289], ["O", 0.872, 0.3801, 0.9241], ["Al", 0.5454, 0.1679, 0.6682], ["Al", 0.7017, 0.3707, 0.9299], ["O", 0.2059, 0.2573, 0.7152], ["Al", 0.0677, 0.8073, 0.7317], ["O", 0.6643, 0.3374, 0.5979], ["P", 0.6996, 0.0674, 0.8073], ["O", 0.4831, 0.0047, 0.9653], ["O", 0.1159, 0.0566, 0.6795], ["Al", 0.3054, 0.9046, 0.7661], ["P", 0.2518, 0.1263, 0.7979], ["Al", 0.8739, 0.3608, 0.6787], ["O", 0.9473, 0.7886, 0.6464], ["O", 0.6432, 0.8296, 0.598], ["O", 0.9543, 0.2034, 0.7511], ["Al", 0.1027, 0.8978, 0.667], ["O", 0.6492, 0.0896, 0.779], ["O", 0.3231, 0.6729, 0.5952], ["O", 0.5462, 0.2838, 0.6939], ["O", 0.6971, 0.4948, 0.6395], ["O", 0.0181, 0.4974, 0.9661], ["O", 0.1405, 0.8231, 0.6946], ["P", 0.7409, 0.6783, 0.7192], ["O", 0.9237, 0.8261, 0.921], ["O", 0.1388, 0.3062, 0.5969], ["O", 0.9909, 0.2254, 0.6413], ["O", 0.2454, 0.4034, 0.8464], ["Al", 0.3353, 0.8204, 0.614], ["O", 0.7289, 0.2169, 0.6581], ["O", 0.1463, 0.5187, 0.9212], ["O", 0.3329, 0.0788, 0.7788], ["O", 0.1882, 0.4761, 0.6349], ["O", 0.8811, 0.6967, 0.7318], ["Al", 0.3702, 0.3309, 0.8483], ["Al", 0.9786, 0.1117, 0.7793], ["O", 0.872, 0.1646, 0.9659], ["Al", 0.3301, 0.6529, 0.9115], ["O", 0.2028, 0.9722, 0.6366], ["O", 0.7428, 0.5498, 0.9227], ["Al", 0.335, 0.9343, 0.9412], ["P", 0.3725, 0.5592, 0.8509], ["O", 0.6301, 0.5042, 0.7233], ["O", 0.8692, 0.6924, 0.5973], ["O", 0.0166, 0.9898, 0.5972], ["P", 0.0874, 0.5461, 0.63], ["P", 0.1104, 0.1038, 0.7091], ["O", 0.3543, 0.2309, 0.8191], ["Al", 0.3268, 0.9052, 0.7084], ["O", 0.8518, 0.6749, 0.9656], ["P", 0.8963, 0.1702, 0.7218], ["O", 0.519, 0.4614, 0.6011], ["Al", 0.805, 0.1458, 0.6328], ["Al", 0.0294, 0.8458, 0.6129], ["O", 0.6675, 0.3418, 0.9647], ["P", 0.6612, 0.3824, 0.7146], ["P", 0.0027, 0.8534, 0.7943], ["O", 0.8585, 0.1064, 0.8046], ["O", 0.2988, 0.1545, 0.9668], ["O", 0.8142, 0.1725, 0.598], ["O", 0.3638, 0.8271, 0.7922], ["O", 0.3703, 0.2174, 0.8741], ["O", 0.2481, 0.2783, 0.6397], ["O", 0.0084, 0.6498, 0.9287], ["O", 0.2223, 0.7862, 0.737], ["O", 0.4684, 0.9822, 0.597], ["O", 0.1885, 0.8475, 0.9655], ["P", 0.9124, 0.0693, 0.9454], ["O", 0.6608, 0.3028, 0.7404], ["O", 0.7622, 0.6895, 0.6879], ["P", 0.6139, 0.8278, 0.6297], ["O", 0.3537, 0.6594, 0.9694], ["O", 0.6068, 0.8929, 0.8124], ["O", 0.1699, 0.8269, 0.5945], ["O", 0.9673, 0.4755, 0.651], ["O", 0.3512, 0.8139, 0.9206], ["O", 0.1311, 0.9828, 0.8129], ["P", 0.4577, 0.7629, 0.8008], ["P", 0.4845, 0.6379, 0.9599], ["O", 0.3589, 0.3061, 0.9199], ["O", 0.423, 0.9985, 0.6789], ["O", 0.3199, 0.0537, 0.9163], ["O", 0.9668, 0.9923, 0.9673], ["O", 0.0203, 0.5059, 0.6006], ["O", 0.9097, 0.7297, 0.8119], ["O", 0.7316, 0.1003, 0.7218], ["O", 0.6788, 0.7618, 0.7307], ["O", 0.4895, 0.2528, 0.6373], ["O", 0.9563, 0.3012, 0.7022], ["Al", 0.7633, 0.673, 0.653], ["O", 0.7389, 0.9672, 0.6414], ["P", 0.013, 0.507, 0.9341], ["P", 0.5926, 0.3923, 0.6185], ["P", 0.1384, 0.313, 0.6283], ["O", 0.4983, 0.5264, 0.8501], ["O", 0.4593, 0.6134, 0.9293], ["O", 0.4717, 0.8179, 0.6366], ["O", 0.6255, 0.7014, 0.6409], ["Al", 0.6192, 0.1225, 0.7459], ["O", 0.1676, 0.192, 0.7844], ["Al", 0.2955, 0.1509, 0.6277], ["O", 0.4422, 0.0042, 0.7374], ["O", 0.2106, 0.354, 0.9684], ["O", 0.1136, 0.9953, 0.7295]]}, "definitions": "The barrier for holes is the channel's valence edge less the insulator's, and that for electrons is the insulator's conduction edge less the channel's. By our own rule, the glass's valence edge passes over one filled level for every 20 anions, which in oxides usually puts it 0.2 to 0.7 eV under the highest, and with nitrogen can put it further. Its conduction edge passes over up to as many empty levels that are spread over fewer than ten atoms.", "run_times": ["r²SCAN and HSE06 on the channel's crystal (8 atoms): 8 s on 16 vCPUs (Intel Xeon).", "melt, quench and vibrations of the glass with PET-MAD, 6 runs (114 atoms): 1,860 to 2,666 s each on 4 vCPUs (AMD EPYC, Intel Xeon).", "r²SCAN relaxation of the glass in the DFT code, 6 runs (114 atoms): 264 to 468 s each on 16 vCPUs (AMD EPYC, Intel Xeon).", "levels of the glass in the DFT code, once with HSE06 and twice with dielectric-dependent PBE0, 6 runs (114 atoms): 201 to 422 s each on 16 vCPUs (AMD EPYC).", "melt and quench of the insulator on the channel with PET-MAD, 10 runs (288 atoms): 722 to 8,036 s each on 16 vCPUs (AMD EPYC, Intel Xeon).", "r²SCAN relaxation of the stack in the DFT code, 10 runs (384 atoms): 205 to 614 s each on 16 vCPUs (AMD EPYC, Intel Xeon)."]}